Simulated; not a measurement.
{"formula": "RhAs2", "space_group": "P2_1/c", "property": "point defect", "of": {"defect": "Se on As's site", "site": ["As", "4e", 0.3434, 0.6274, 0.1311]}, "method": {"name": "HSE06 supercell at one k-point, with the atoms held where r²SCAN left them after a search in PBEsol, and corrected for its size", "program": "VASP 6.6.1, with our DFT code for the band gap and the permittivities, and pydefect 0.10.1 for the correction", "known_error": "Twenty donors' levels were 0.13 eV from measured ones on average, but the eight deeper than 0.1 eV were 0.3 off and the worst 1.2."}, "notes": ["Only the nearest neighbours are listed, so longer bonds may be left out.", "A shallow level's depth isn't the hybrid's own, since the model takes its mass and permittivity from the study in r²SCAN."], "caution": "Some of these results are doubtful; see the notes after them.", "values": {"host_band_gap_eV": 0.72, "stable_charges": [1, 0], "further_charges_may_be_stable": true, "transition_levels": [{"charges": "+1/0", "above_valence_band_eV": 0.71, "below_conduction_band_eV": 0.01, "kind": "shallow donor"}]}, "structure": {"cell": {"a": 6.092, "b": 6.106, "c": 6.178, "beta": 114.17}, "sites": [["Rh", "4e", 0.2278, 0.0009, 0.2114], ["As", "4e", 0.1614, 0.1291, 0.8182], ["As", "4e", 0.3434, 0.6274, 0.1311]], "relaxed_in": "r²SCAN", "starting_structure": "a calculated one from the Materials Project"}, "ground_state": {"method": "r²SCAN", "program": "our DFT code", "energy_above_hull_meV_per_atom": 0, "magnetic_order": "none"}, "notes_on_the_results": {"notes": ["Charges from +1 to −1 were calculated, in a supercell of 72 atoms whose images lie 11.3 Å apart. There, at one mean-value k-point, away from Γ, VASP relaxed nine defect structures with PBEsol, and then, with r²SCAN, the best at each charge that the defect held. A relaxation stops, often at its first step in the second functional, once it is predicted to gain under 4 meV more in the first or 8 meV in the second, and that gain is counted. One that runs out of steps may have up to 50 meV left. The size correction (after Kumagai and Oba) uses a static permittivity of 28 to 30 by axis, from our DFT code's perturbation theory with r²SCAN. That functional gives this crystal a direct gap of only 0.54 eV, so the permittivity is a rough one, from a coarse k-mesh that avoids the points of high symmetry. Of two sites it is on the one that is lowest at a charge of +1, by 0.09 eV in PBEsol. Its other charges were started only there, and on another site its levels may differ.", "VASP then ran HSE06 on two of the defect's structures and on the perfect cell, with the atoms held. Those are the states that were stable in r²SCAN or might become so, and the hybrid hasn't tested any other charge. The valence-band top is the perfect cell's highest level, moved by r²SCAN's step from its k-point to the true top, and the gap of 0.7 eV is HSE06's by our DFT code.", "As the Fermi level rises through the gap, the defect's charge goes from +1 to 0. (+1/0) is shallow: no deeper state of its electron was found, and a hydrogen-like model with a calculated band mass of 0.85 free-electron masses binds it by roughly 0.014 eV. No negative state was found to be stable in the gap.", "Counting from the valence-band top, the study from r²SCAN's energies, in the same gap, has (+1/0) shallow, about 0.014 eV from the conduction-band bottom by a hydrogen-like model.", "At a charge of +1, it has 3 Rh at 2.51 Å and 1 As at 2.51 Å, where As had 1 As at 2.46 Å and 3 Rh at 2.51 Å.", "In HSE06 some of the charge is in a band at a charge of 0, so that state is left out.", "This method can miss carriers that trap themselves on low-spin Co in its oxides, so it may miss one on Rh here, and a shallow level may in truth be deep. At a charge of −1 the extra electrons spread widely from each of the search's usual starting structures that settled in PBEsol, whose conduction band lies too low. So four distorted starting structures were relaxed again at a k-point where that band lies 0.11 eV higher. None gave a settled structure with those electrons localised in the gap. A DX centre isn't ruled out.", "These further numbers aren't settled. A state at a charge of 0 isn't counted, since some of the charge is in a band. If it is counted, then by HSE06's own states, at +1 and 0, (+1/0) lies 0.05 eV below the conduction-band bottom. The energy of so spread an electron depends on the cell. At its one k-point, the perfect crystal's lowest empty level lies 0.15 eV above the conduction-band bottom, and the electron gains up to 0.10 eV by exchange with itself.", "The remaining notes are on the crystal's structure and ground state.", "An estimate puts this formula's other structure higher. It rests on a stored DFT result in ABINIT's r²SCAN, shifted by a fit to the scale of our DFT code's r²SCAN. Only the shift depends on a structure that a learned potential relaxed.", "In r²SCAN, a gap as narrow as this crystal's is often half the real one, or less."]}, "run_times": {"this_property": ["Our DFT code, r²SCAN single point (12 atoms, 48 k-points): 6 s on 4 vCPUs (AMD EPYC).", "Our DFT code, HSE06 single point with band energies (12 atoms, 72 k-points, bands at 7 k-points): 2.9 min on 16 vCPUs (AMD EPYC).", "Our DFT code, r²SCAN single point with band energies (12 atoms, 96 k-points, bands at 4 k-points): 9 s on 4 vCPUs (AMD EPYC).", "Our DFT code, r²SCAN DFPT permittivity and Born charges with their ground state (12 atoms, 40 k-points): 3.3 min on 16 vCPUs (AMD EPYC).", "Our DFT code, r²SCAN DFPT Γ-point phonons with their ground state (12 atoms, 40 k-points): 11 min on 16 vCPUs (AMD EPYC).", "pydefect, finite-size charge corrections, 9 runs: 3 s each on 4 vCPUs (AMD EPYC), summing to 27 s.", "Its runs, timed or not, include those on the perfect crystal, and the semilocal search for the defect's structures."]}}